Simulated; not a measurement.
{"formula": "MgZn3S4", "space_group": "I-42m", "property": "electronic permittivity and Born charges", "method": {"name": "HSE06 perturbation theory, with the ions held, on the structure from r²SCAN", "program": "dft", "known_error": "In our tests of HSE06 on 19 crystals without moments, the electronic permittivity was typically 2% from the measured one, and at worst 35% too low."}, "notes": ["Those differ slightly, which adds to the error of any difference between the runs, and can by itself fail a check.", "The indices and the reflectance, at normal incidence, hold well below the gap and above the vibrations, and the polarisability is by Clausius and Mossotti's relation. A single permittivity is a mean over directions, and the single index and the reflectance follow from the mean electronic permittivity. The principal indices are listed lowest first, and the birefringence is their spread.", "Tensors have x along a and y in the plane of a and b, and a Born tensor is that of the atom at its site's listed position, with a row for each direction of the field. An element's sites are numbered in the structure's order.", "The structure's stability wasn't tested in HSE06.", "The remaining notes are on the crystal's structure and ground state.", "The gap in r²SCAN is typically 20 to 30% too narrow, by our tests."], "caution": "Some of these results are doubtful; see the notes after them.", "values": {"electronic_permittivity": 4.74, "refractive_index": 2.18, "principal_refractive_indices": [2.178, 2.178, 2.178], "birefringence": 0.001, "reflectance_below_the_gap": 0.137, "electronic_polarisability_Å3_per_formula_unit": 21.5, "electronic_permittivity_tensor": [[4.75, 0, 0], [0, 4.75, 0], [0, 0, 4.74]], "born_charges_e": [{"site": "Mg", "mean": 1.95, "tensor": [[1.94, 0, 0], [0, 1.94, 0], [0, 0, 1.97]]}, {"site": "Zn1", "mean": 1.98, "tensor": [[1.86, 0, 0], [0, 1.86, 0], [0, 0, 2.22]]}, {"site": "Zn2", "mean": 2.0, "tensor": [[2.06, 0.11, 0], [-0.11, 2.06, 0], [0, 0, 1.87]]}, {"site": "S", "mean": -1.98, "tensor": [[-1.98, 0.11, 0.09], [0.11, -1.98, 0.09], [0.06, 0.06, -1.98]]}]}, "structure": {"cell": {"a": 5.459, "c": 10.907}, "sites": [["Mg", "2a", 0, 0, 0], ["Zn", "2b", 0, 0, 0.5], ["Zn", "4d", 0, 0.5, 0.25], ["S", "8i", 0.2423, 0.2423, 0.3718]], "relaxed_in": "r²SCAN", "starting_structure": "a calculated one from the Alexandria database"}, "ground_state": {"method": "r²SCAN", "program": "dft", "energy_above_hull_meV_per_atom": 17, "magnetic_order": "none"}, "notes_on_the_results": {"notes": ["The field's k-mesh was a little too coarse. So HSE06's response is corrected by two thirds of the change that r²SCAN shows from that mesh to a converged one, since HSE06's electronic permittivity changed by about that share in our tests. Uncorrected, the mean electronic permittivity is 4.66."]}, "run_times": {"this_property": ["HSE06 single point (8 atoms, 32 k-points): 10 s on 16 vCPUs (AMD EPYC).", "HSE06 DFPT permittivity and Born charges with their ground state (8 atoms, 32 k-points): 6.8 min on 16 vCPUs (AMD EPYC).", "r²SCAN DFPT permittivity and Born charges with their ground state (8 atoms, 32 k-points): 45 s on 4 vCPUs (AMD EPYC).", "r²SCAN DFPT permittivity and Born charges with their ground state (8 atoms, 5×5×5 k-mesh, further k-points of its own for the field's response): 6 s on 16 vCPUs (AMD EPYC).", "Together these used 1.9 vCPU-hours."]}}